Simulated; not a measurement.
{"formula": "Mg5AgGa6", "space_group": "Immm", "property": "optical response and colour of a metal", "method": {"name": "r²SCAN", "program": "dft", "known_error": "In our tests on 21 metals, its reflectance near 633 nm missed the measured one by 4 percentage points in the median, but by 19 to 28 in copper, TiN and AuAl₂, and in an earlier test by 38 in VN."}, "notes": ["The spectrum is that of independent particles, without local fields or spin–orbit coupling. The free electrons' damping isn't calculated, but taken as 0.1 eV. The transitions between bands are smeared by 0.1 eV, and their lifetimes, which would smooth peaks and dips, are left out.", "A reflectance is a flat surface's at normal incidence, and the colour is that of its mirror reflection in daylight. They and ε are means over polarisations. The film is free-standing and has that mean ε, and the sunlight is AM1.5G. The sphere is far smaller than the wavelength, and a value for a range is a mean over photon energy. The dip is the lowest clear local minimum from 390 to 750 nm, and its place is only rough.", "The lowest plasmon is taken as the first energy at which ε₁ rises through zero with an ε₂ under 2, or under 5 if that zero is sharp. The strongest peak of energy loss can lie far higher. Over 8 eV ε₁ often grazes zero, so the plasmon can be many eV wide, and another zero could have counted. Its energy hasn't been tested against measurement."], "structure": {"cell": {"a": 4.204, "b": 8.22, "c": 12.577}, "sites": [["Mg", "2a", 0, 0, 0], ["Mg", "4i", 0, 0, 0.3443], ["Mg", "4j", 0.5, 0, 0.1702], ["Ag", "2d", 0.5, 0, 0.5], ["Ga", "4h", 0, 0.2572, 0.5], ["Ga", "8l", 0, 0.2474, 0.1665]], "relaxed_in": "r²SCAN", "starting_structure": "a calculated one from the Alexandria database"}, "values": {"unscreened_plasma_energy_of_free_electrons_eV": 8.63, "least_unscreened_plasma_energy_over_polarisations_eV": 8.33, "polarisation_of_plasmon_and_onset": "none, as they are those of the mean ε", "lowest_plasmon_eV": 13.27, "interband_onset_eV": null, "reflectance_percent": {"450 nm": 76, "550 nm": 75, "633 nm": 69, "650 nm": 68}, "permittivity_at_633_nm": {"ε1": -13, "ε2": 16}, "dip_in_reflectance": {"wavelength_nm": 660, "reflectance_percent": 68}, "interband_ε2": {"0.5 eV": 79, "0.75 eV": 33, "1 eV": 29, "1.25 eV": 30, "1.5 eV": 17, "2 eV": 17, "3 eV": 12, "5 eV": 2.3}, "plasmonic_quality_−ε1/ε2_at_633_nm": 0.84, "colour_CIELAB": {"L*": 89, "a*": -3, "b*": -2, "C*": 4}, "sunlight_absorbed_by_an_opaque_piece_percent": 17, "daylight_through_a_10_nm_film_percent": 16, "width_of_hyperbolic_range_eV": 0.0, "absorption_of_a_small_sphere_in_water_um2_per_um3": {"400 to 700 nm": 8.2, "700 to 1350 nm": 2.3}, "mean_interband_ε2_from_800_to_2500_nm": 33}, "ground_state": {"method": "r²SCAN", "program": "dft", "energy_above_hull_meV_per_atom": 67, "magnetic_order": "none"}, "notes_on_the_results": {"notes": ["The free electrons' plasma energy is 8.63 eV (8.9 along a, 8.3 along b and 8.6 along c). With the transitions between bands, the lowest plasmon lies at 13.27 eV, where the mean ε₁ rises through zero and ε₂, with the free electrons' part, is 0.22.", "Up to 8 eV, the mean ε₂ of the transitions between bands has a local peak of 24 at 2.2 eV. It is already over 1 at 0.3 eV, the lowest energy that is looked at, so no onset is given. A clear window, in which it stays under 1 just above the plasmon, is looked for only where the plasmon lies under 5 eV.", "At 633 nm, by axis, ε is −24 + 16i along a, 10 + 15i along b and −26 + 16i along c. Depending on the polarisation, it reflects 81% along a, 43% along b and 82% along c, a contrast of 39 points.", "Between 0.5 and 5 eV, a small sphere of it in water absorbs with its most prominent peak at 1.77 eV, where its cross-section for each volume is 12 μm² per μm³ and ε is −3.8 + 6.1i for the polarisation that absorbs most. By 5 eV that cross-section has risen further, to 83. The sphere's plasmon needs ε₁ near −3.5 and a small ε₂.", "From 1.83 eV to 2.18 eV, ε₁ is negative for one polarisation and positive for another. But to count as hyperbolic it has to be larger in size than ε₂ in both, and no such range is 0.05 eV wide. Within that stretch it comes nearest at 1.96 eV, where ε is −24 + 16i along a, 10 + 15i along b and −25 + 16i along c."]}, "run_times": {"this_property": ["r²SCAN single point with independent-particle optics (12 atoms, 300 k-points, 150-point k-mesh for the optics, 141 bands, k·p interpolation between the k-points): 3.7 min on 4 vCPUs (Intel Xeon)."]}}